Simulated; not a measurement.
{"formula": "NdYBr5", "space_group": "P2_1/m", "property": "effective masses", "method": {"name": "r²SCAN+rVV10 without spin–orbit coupling or phonons, as the bare bands' conductivity masses, averaged over each edge's carriers at 300 K", "program": "Our DFT code and BoltzTraP2 26.3.1", "known_error": "We have no test on magnets or on bands as narrow as its holes', whose masses depend strongly on the functional, and whose real carriers often hop as small polarons."}, "notes": ["A carrier's mass is the harmonic mean over directions.", "The distance to the next band is the least at one k-point, among the states within 0.1 eV of the edge.", "Real 4f levels, which are left out, can lie within the gap, and then take the place of a band edge.", "The moments are held in their order, which a real crystal may have lost at 300 K. Another order, even of nearly the same energy, can halve or double a heavy mass.", "Values are capped at 50 mₑ. A heavier mass is only rough, and the interpolation's noise can make it far too light.", "The remaining notes are on the crystal's structure and ground state.", "Nd is calculated as trivalent, with its 4f electrons held in the core, so their moment and levels are left out. Its PAW file is pslibrary's, regenerated with an added f projector that was set by agreement with VASP.", "Nd is really divalent in salts such as its diiodide, but is held trivalent here. This crystal's salt-forming anions can't take three electrons from each Nd, so it may really hold Nd²⁺, with another gap, volume and energy, or lie above a mixture that does.", "r²SCAN+rVV10 can choose the wrong magnetic order, or give one to a crystal that really has none."], "caution": "The crystal's structure or ground state is in some doubt; see the notes after the results.", "structure": {"cell": {"a": 7.786, "b": 4.065, "c": 13.107, "beta": 89.62}, "sites": [["Nd", "2e", 0.0844, 0.25, 0.1608], ["Y", "2e", 0.58, 0.25, 0.657], ["Br", "2e", 0.1527, 0.25, 0.9279], ["Br", "2e", 0.3127, 0.25, 0.4882], ["Br", "2e", 0.6554, 0.25, 0.2797], ["Br", "2e", 0.6404, 0.25, 0.8766], ["Br", "2e", 0.9514, 0.25, 0.6741]], "relaxed_in": "r²SCAN+rVV10", "starting_structure": "a calculated one from the Alexandria database"}, "values": {"electron_mass_mₑ": 1.7, "electron_masses_by_direction_mₑ": {"along b": 0.85, "at 2° from a": 2.2, "at 2° from the normal to the ab plane": 10}, "electron_density_of_states_mass_mₑ": 1.9, "effective_density_of_conduction_states_at_300_K_per_cm3": 6.6e+19, "distance_to_the_next_conduction_band_of_its_spin_eV": 0.01, "hole_mass_mₑ": 5.3, "hole_masses_by_direction_mₑ": {"along b": 1.9, "along c": 42, "along a": "over 50"}, "hole_density_of_states_mass_mₑ": 7.9, "effective_density_of_valence_states_at_300_K_per_cm3": 5.6e+20, "distance_to_the_next_valence_band_of_its_spin_eV": 0.0}, "ground_state": {"method": "r²SCAN+rVV10", "program": "our DFT code", "energy_above_hull_meV_per_atom": 0, "magnetic_order_without_4f_moments": "antiferromagnetic"}, "notes_on_the_results": {"notes": ["Holes: 1.87 mₑ along b, 41.9 along c and 180 along a, with a harmonic mean of 5.32. Their density-of-states mass, with all bands and valleys, is 7.89 mₑ. At the edge's own wavevector, the next band of its spin lies 0.05 eV lower. Among the states within 0.1 eV of the edge, that vertical distance falls to zero.", "The magnetic cell is twice as large as the crystal's primitive cell. That folds the bands, so the next band can be the same one, brought from another wavevector.", "The remaining notes are on the crystal's structure and ground state.", "The crystal's strongest bonds, judged by their lengths, formed layers before its relaxation, and now form a three-dimensional network."]}, "run_times": {"this_property": ["Our DFT code, r²SCAN+rVV10 single point with band energies, 6 runs (28 atoms, 60 k-points, spin-polarised): from 33 s (bands at 1 k-point) to 6.2 min (bands at 320 k-points) on 16 vCPUs, summing to 12 min.", "BoltzTraP2, band interpolation and Boltzmann transport (28 atoms, 10 bands, 397 irreducible k-points): 4 s on 4 vCPUs (Intel Xeon).", "Together these used 3.3 vCPU-hours."]}}